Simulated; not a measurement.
{"conductor": "Mo (bcc)", "boundary": "Σ9 (114)[1-10] symmetric tilt boundary", "disorientation_deg": 38.9, "guest": "Al", "series": ["The resistance that guests add to the Σ9 (114)[1-10] symmetric tilt boundary of Mo (bcc)", "The resistance that Al adds to conductors' grain boundaries"], "method": "Landauer transmission at zero bias between two semi-infinite perfect crystals, from plane-wave PAW DFT in our DFT code, in r²SCAN, PBEsol and LAK (the meta-GGA of Lebeda, Aschebrock and Kümmel), all on one structure. The junction's potential comes from a slab of 66 atoms, with about 15 Å or more of each crystal, k-points that span 38 Å or more, a Gaussian smearing of 0.1 eV and no search for lower electronic states. Each crystal's potential comes from a bulk run of its own. The plane waves fade out smoothly around 450 eV in r²SCAN, 300 eV in PBEsol and 570 eV in LAK. The conductance per area, G, is averaged over the electrons' energies at 300 K, with the atoms at rest, and is summed over 1,288 inequivalent k-points in r²SCAN, which the program refined. With G₁ and G₂ the perfect crystals' ballistic conductances, the specific resistance is 1/G − (1/G₁ + 1/G₂)/2, a formula that takes the arriving electrons' directions to be randomised. 1 fΩ m² is 10⁻¹⁵ Ω m². Those sizes and methods are of the cell with 4.75 guests per nm². The clean boundary has the same cutoffs, in its own repeat.", "structure_found_by": "The clean boundary is flat, ordered and at 0 K. 4,079 trials on interatomic potentials, ranked by the learned potential PET-MAD, proposed its forms. r²SCAN relaxed the best in a periodic bicrystal, whose boundaries are about 14 Å apart, and this is the lowest that ended soundly, or the simplest that ties with it. It was then set between two perfect crystals at r²SCAN's lattice, which were held at the offset of that bicrystal's grains, and r²SCAN relaxed the 20 Å between them again, in a slab with about 7 Å or more of each. At 1.19 guests per nm², a learned potential proposed the guest's sites, r²SCAN relaxed 6 of them, and the lowest sound one was taken. Each denser cell starts from that site in a smaller repeat, with no new search, so it needn't be the lowest form at its coverage, and whether it would form wasn't calculated. Every cell was relaxed as a bicrystal with guests at one of its two boundaries, whose grains could part and slide, and then between perfect crystals as the clean one was. The guests are an ordered array, and not a random one. The dilute guest had no moment over 0.1 μB, so no cell has spin.", "tests": "On 15 ordered grain boundaries in 11 conductors, 25 Å of each crystal in the slab changed the resistance by at most 0.5%. Relaxing a region about 10 Å thicker around each of those boundaries changed its resistance by at most 2%. As a second code, SIESTA with TBtrans repeated 200 of our smaller ordered boundaries in PBEsol, on the same structures and by the same formula. Of those, 95 had a guest, and 183 were drawn at random. It gave no result on 2 more. Our DFT code's whole resistance differed from SIESTA's by a median 1.3%, and by at most 20%. In seven null tests, in which the guest was the host's own atom in a shaken supercell, the resistance came within 1.5% of the clean boundary's, and our margin for a real change is twice that. Without the refined run, what the guests add in the main method moved by a median 0.2% of the clean boundary's resistance, and by at most 3%, in 51 cells of 19 cases. A null test at copper's coherent twin was then 3.6% off, so without that run the margin is 7% at a boundary that reflects under a tenth.", "lab_check": "We found no usable measurement of what a known amount of an impurity adds to a boundary's resistance. On elemental metals' clean boundaries this method missed its lab check, as in earlier studies, since real polycrystals resisted up to several times as much.", "the_dilute_site": {"about": "In r²SCAN, PBEsol and RPBE, on r²SCAN's structures, scaled to each method's lattice, at a fixed length and at 0 K. A negative energy favours the boundary over the guest's lowest site in the bulk. In 20 tests, twice the area moved such an energy by about 0.04 eV on average (3 to 6% of the mean size), and by 0.2 eV at most. The lab check above isn't of these energies.", "sort": "in place of Mo", "distance_from_the_boundary's_plane_A": 0.09, "segregation_energy_eV": {"r²SCAN": -0.46, "PBEsol": -0.37, "RPBE": -0.36}}, "by_coverage": [{"guests_per_nm2": 1.19, "guests'_spacing_along_their_rows_and_between_those_A": [8.9, 9.4], "doubts": ["Some of these results are doubtful; see the notes after them."], "results": {"r²SCAN": {"specific_resistance_fOhm_m2": 0.87, "conductance_per_fOhm_m2": 0.5942, "perfect_crystal's_ballistic_conductance_per_fOhm_m2": 1.23, "percent_of_channels_reflected": 51.7, "program's_estimate_of_the_k_sum's_error_in_the_conductance_percent": 0.7}, "PBEsol": {"specific_resistance_fOhm_m2": 0.826, "conductance_per_fOhm_m2": 0.6199, "perfect_crystal's_ballistic_conductance_per_fOhm_m2": 1.27, "percent_of_channels_reflected": 51.2, "program's_estimate_of_the_k_sum's_error_in_the_conductance_percent": 0.8}, "LAK": {"specific_resistance_fOhm_m2": 0.927, "conductance_per_fOhm_m2": 0.5646, "perfect_crystal's_ballistic_conductance_per_fOhm_m2": 1.19, "percent_of_channels_reflected": 52.4, "program's_estimate_of_the_k_sum's_error_in_the_conductance_percent": 0.8}}, "clean_boundary's_specific_resistance_fOhm_m2": {"r²SCAN": 0.891, "PBEsol": 0.839, "LAK": 0.959}, "added_resistance_fOhm_m2": {"r²SCAN": -0.021, "PBEsol": -0.013, "LAK": -0.031}, "added_as_percent_of_the_clean": {"r²SCAN": -2, "PBEsol": -2, "LAK": -3}, "agreement": "The change is within our margin of 3% in some of the methods.", "in_r²SCAN": {"guest's_neighbours_within_1.25_times_its_shortest_bonds_A": {"Mo": [2.58, 2.6, 2.66, 2.66, 2.66, 2.66, 2.67, 2.88, 2.88, 2.97, 2.97]}, "widening_over_the_clean_boundary_A": -0.04, "grains'_slide_from_the_start_A": 0.05, "largest_change_in_a_distance_under_3.5_A_from_the_start_A": 0.06, "guest's_Bader_charge_e": 1.1}, "notes_on_the_results": {"doubts": ["In r²SCAN and PBEsol and LAK this cell or the clean one lacks the second, refined self-consistent run, so their difference is less sure."]}}, {"guests_per_nm2": 2.37, "guests'_spacing_along_their_rows_and_between_those_A": [5.2, 8.1], "doubts": ["Some of these results are doubtful; see the notes after them."], "results": {"r²SCAN": {"specific_resistance_fOhm_m2": 0.88, "conductance_per_fOhm_m2": 0.5906, "perfect_crystal's_ballistic_conductance_per_fOhm_m2": 1.23, "percent_of_channels_reflected": 52.0, "program's_estimate_of_the_k_sum's_error_in_the_conductance_percent": 0.8}, "PBEsol": {"specific_resistance_fOhm_m2": 0.847, "conductance_per_fOhm_m2": 0.6112, "perfect_crystal's_ballistic_conductance_per_fOhm_m2": 1.27, "percent_of_channels_reflected": 51.8, "program's_estimate_of_the_k_sum's_error_in_the_conductance_percent": 0.8}, "LAK": {"specific_resistance_fOhm_m2": 0.932, "conductance_per_fOhm_m2": 0.5628, "perfect_crystal's_ballistic_conductance_per_fOhm_m2": 1.18, "percent_of_channels_reflected": 52.5, "program's_estimate_of_the_k_sum's_error_in_the_conductance_percent": 0.8}}, "clean_boundary's_specific_resistance_fOhm_m2": {"r²SCAN": 0.891, "PBEsol": 0.839, "LAK": 0.959}, "added_resistance_fOhm_m2": {"r²SCAN": -0.011, "PBEsol": 0.008, "LAK": -0.026}, "added_as_percent_of_the_clean": {"r²SCAN": -1, "PBEsol": 1, "LAK": -3}, "agreement": "The change is within our margin of 3% in every method.", "in_r²SCAN": {"guest's_neighbours_within_1.25_times_its_shortest_bonds_A": {"Mo": [2.58, 2.59, 2.64, 2.65, 2.65, 2.66, 2.68, 2.85, 2.85, 2.96, 2.98]}, "widening_over_the_clean_boundary_A": -0.08, "grains'_slide_from_the_start_A": 0.15, "largest_change_in_a_distance_under_3.5_A_from_the_start_A": 0.43, "guest's_Bader_charge_e": 1.12}, "notes_on_the_results": {"doubts": ["In r²SCAN and PBEsol and LAK this cell or the clean one lacks the second, refined self-consistent run, so their difference is less sure."]}}, {"guests_per_nm2": 4.75, "guests'_spacing_along_their_rows_and_between_those_A": [4.5, 4.7], "doubts": ["Some of these results are doubtful; see the notes after them."], "results": {"r²SCAN": {"specific_resistance_fOhm_m2": 1.09, "conductance_per_fOhm_m2": 0.5251, "perfect_crystal's_ballistic_conductance_per_fOhm_m2": 1.23, "percent_of_channels_reflected": 57.3, "program's_estimate_of_the_k_sum's_error_in_the_conductance_percent": 0.7}, "PBEsol": {"specific_resistance_fOhm_m2": 1.05, "conductance_per_fOhm_m2": 0.5443, "perfect_crystal's_ballistic_conductance_per_fOhm_m2": 1.27, "percent_of_channels_reflected": 57.0, "program's_estimate_of_the_k_sum's_error_in_the_conductance_percent": 0.8}, "LAK": {"specific_resistance_fOhm_m2": 1.15, "conductance_per_fOhm_m2": 0.5018, "perfect_crystal's_ballistic_conductance_per_fOhm_m2": 1.18, "percent_of_channels_reflected": 57.6, "program's_estimate_of_the_k_sum's_error_in_the_conductance_percent": 0.7}}, "clean_boundary's_specific_resistance_fOhm_m2": {"r²SCAN": 0.891, "PBEsol": 0.839, "LAK": 0.959}, "added_resistance_fOhm_m2": {"r²SCAN": 0.201, "PBEsol": 0.209, "LAK": 0.19}, "added_as_percent_of_the_clean": {"r²SCAN": 23, "PBEsol": 25, "LAK": 20}, "agreement": "All 3 methods with a value have it raise the resistance, by 20% to 25%.", "in_r²SCAN": {"guest's_neighbours_within_1.25_times_its_shortest_bonds_A": {"Mo": [2.58, 2.58, 2.62, 2.62, 2.62, 2.62, 2.72, 2.83, 2.83, 3.0, 3.0]}, "widening_over_the_clean_boundary_A": -0.16, "grains'_slide_from_the_start_A": 0.11, "largest_change_in_a_distance_under_3.5_A_from_the_start_A": 0.23, "guest's_Bader_charge_e": 1.18}, "notes_on_the_results": {"doubts": ["In r²SCAN and PBEsol and LAK this cell or the clean one lacks the second, refined self-consistent run, so their difference is less sure."]}}], "the_boundary": {"about": "In r²SCAN, for the clean boundary in the periodic bicrystal. A bond joins atoms within 3.8 Å. An atom is disturbed if its neighbours lie, as a root mean square, over a tenth of the shortest bond from their places in either grain.", "lattice_constants_A": [3.151, 3.151, 3.151], "energy_J_m2": 2.092, "excess_volume_A3_per_A2": 0.28, "repeat's_area_A2": 21.1, "the_boundary's_plane_is": "no mirror or glide plane", "disturbed_atoms_per_nm2": 28.5, "net_bonds_missing_per_nm2": 14.2, "shortest_distances_A": {"bicrystal": {"Mo–Mo": 2.55}, "bulk": {"Mo–Mo": 2.73}}}, "structure_at_4.75_guests_per_nm2": {"guest's_place_among_the_atoms_between_counted_from_0": 13, "repeat_in_the_plane_A": [[4.4559, 0.0, 0.0], [-2.2279, 4.7262, 0.0]], "lower_crystal": {"fills_the_heights_below_A": 3.951, "vectors_A": [[-4.4559, 0.0, 0.0], [-2.2279, -4.7262, 0.0], [2.2279, 2.1005, 0.7426]], "atoms_A": [["Mo", -1.115, 3.717, 6.55]]}, "atoms_between_A": [["Mo", 3.341, 2.137, 4.319], ["Mo", 1.113, 4.232, 5.061], ["Mo", 1.113, 1.604, 5.804], ["Mo", -1.115, 3.705, 6.538], ["Mo", 3.341, 1.074, 7.301], ["Mo", 1.113, 3.181, 8.04], ["Mo", 1.113, 0.56, 8.784], ["Mo", -1.115, 2.672, 9.49], ["Mo", 3.341, 0.005, 10.272], ["Mo", 1.113, 2.129, 10.997], ["Mo", -1.115, 4.184, 11.726], ["Mo", 3.341, 1.642, 12.354], ["Mo", 1.113, 3.889, 13.644], ["Al", 1.113, 1.171, 13.655], ["Mo", 3.341, 1.652, 14.955], ["Mo", -1.115, 4.189, 15.585], ["Mo", 1.113, 2.134, 16.314], ["Mo", 3.341, 0.009, 17.035], ["Mo", -1.115, 2.677, 17.819], ["Mo", 1.113, 0.565, 18.525], ["Mo", 1.113, 3.186, 19.269], ["Mo", 3.341, 1.079, 20.007], ["Mo", -1.115, 3.709, 20.771], ["Mo", 1.113, 1.609, 21.504], ["Mo", 1.113, 4.237, 22.248], ["Mo", 3.341, 2.141, 22.99]], "upper_crystal": {"fills_the_heights_above_A": 23.358, "vectors_A": [[4.4559, 0.0, 0.0], [2.2279, 4.7262, 0.0], [-2.2279, -2.1005, 0.7426]], "atoms_A": [["Mo", 3.341, 1.095, 20.016]]}}, "run_times": ["r²SCAN relaxation between two leads, in our DFT code, 2 runs (44 atoms): 60 to 87 s each on 16 vCPUs (AMD EPYC).", "r²SCAN relaxation of a bicrystal and its third vector, in our DFT code (144 atoms): 402 s on 32 vCPUs (Intel Xeon).", "r²SCAN relaxation of a bicrystal and its third vector, in our DFT code (144 atoms): 19 s on one H200.", "r²SCAN relaxation between two leads, in our DFT code, 2 runs (88 to 176 atoms): 271 to 1,001 s each on 32 vCPUs (AMD EPYC 9755, Intel Xeon).", "r²SCAN transmission in our DFT code, 2 runs (132 to 264 atoms): 149 to 471 s each on one H100.", "PBEsol transmission in our DFT code, 2 runs (132 to 264 atoms): 177 to 620 s each on one H100.", "LAK transmission in our DFT code, 2 runs (132 to 264 atoms): 187 to 662 s each on one H100.", "r²SCAN transmission in our DFT code, 2 runs (66 atoms): 941 to 1,276 s each on 16 vCPUs (AMD EPYC, Intel Xeon).", "PBEsol transmission in our DFT code, 2 runs (66 atoms): 821 to 822 s each on 16 vCPUs (AMD EPYC, Intel Xeon).", "LAK transmission in our DFT code, 2 runs (66 atoms): 818 to 3,205 s each on 16 vCPUs (AMD EPYC, Intel Xeon Platinum 8375C).", "r²SCAN relaxation of a bicrystal and its third vector, in our DFT code, 4 runs (36 to 72 atoms): 40 to 266 s each on 16 vCPUs (AMD EPYC)."]}